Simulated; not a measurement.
{"formula": "C4H5CoN9", "space_group": "P2_1/c", "property": "magnetic ground state among collinear orders", "method": {"name": "r²SCAN+rVV10", "program": "dft", "known_error": "On insulators without a U in our tests, it told rightly whether a magnet has a net moment or is an antiferromagnet in 124 of 135, missed measured ordered moments by 0.4 μB on average, and gave an order to 9 of 22 that really have none. Its competing phases and elements may have used any of our builds. Put on one zero, their energies agreed within 0.13 meV per atom in nine of ten, but about one magnetic run in fifty ended in another state."}, "notes": ["The moments are spins alone, and a site's is that within a sphere whose radius is about 0.4 of its atom's shortest bond.", "A label such as N1 counts that element's sites, in the structure's order.", "r²SCAN makes azides too stable beside N₂. So an azide can seem stable though the real one would release energy by giving off N₂.", "Without a U, the gap in r²SCAN+rVV10 of a compound with moments on an open d shell can be several times too narrow."], "caution": "Some of these results are doubtful; see the notes after them.", "structure": {"cell": {"a": 7.238, "b": 14.03, "c": 9.949, "beta": 129.41}, "sites": [["Co", "4e", 0.1478, 0.0742, 0.4809], ["C", "4e", 0.0335, 0.7406, 0.4672], ["C", "4e", 0.0368, 0.6679, 0.3693], ["C", "4e", 0.2442, 0.247, 0.8778], ["C", "4e", 0.2485, 0.1779, 0.7825], ["N", "4e", 0.1028, 0.1758, 0.3051], ["N", "4e", 0.1083, 0.1846, 0.6079], ["N", "4e", 0.1778, 0.5913, 0.4496], ["N", "4e", 0.2035, 0.5313, 0.1617], ["N", "4e", 0.199, 0.5388, 0.8665], ["N", "4e", 0.3416, 0.5667, 0.8567], ["N", "4e", 0.3722, 0.5825, 0.2184], ["N", "4e", 0.4618, 0.1282, 0.2265], ["N", "4e", 0.478, 0.5991, 0.8409], ["H", "4e", 0.1472, 0.734, 0.6075], ["H", "4e", 0.1595, 0.5358, 0.3773], ["H", "4e", 0.2783, 0.5846, 0.5805], ["H", "4e", 0.3566, 0.2412, 1.0178], ["H", "4e", 0.3623, 0.1162, 0.8435]], "relaxed_in": "r²SCAN+rVV10", "starting_structure": "a measured one from the Crystallography Open Database"}, "values": {"magnetic_order": "antiferromagnetic", "kind_of_order_is_decided_in_this_method": true, "net_moment_μB_per_formula_unit": 0.0, "site_moments_μB": {"Co": [2.47, -2.47], "N1": [0.04, -0.04], "N2": [0.04, -0.04], "N8": [0.05, -0.05]}, "list_of_orders": [{"order": "the ground state's order (spins opposed in none of the Co–Co pairs at 3.18 Å, all at 5.32 Å and all at 7.00 Å)", "energy_meV_per_magnetic_atom": -21}, {"order": "spins opposed in none of the Co–Co pairs at 3.18 Å, all at 5.32 Å and half at 7.00 Å", "energy_meV_per_magnetic_atom": -21}, {"order": "spins opposed in none of the Co–Co pairs at 3.18 Å, all at 5.32 Å and none at 7.00 Å", "energy_meV_per_magnetic_atom": -21}, {"order": "spins opposed in all of the Co–Co pairs at 3.18 Å, all at 5.32 Å and all at 7.00 Å", "energy_meV_per_magnetic_atom": -10.2}, {"order": "parallel spins", "energy_meV_per_magnetic_atom": 0}]}, "ground_state": {"method": "r²SCAN+rVV10", "program": "dft", "energy_above_hull_meV_per_atom": 290}, "notes_on_the_results": {"notes": ["By their coarse meshes of k-points, the list's energies can be several meV off.", "Its volume ends 5% smaller than in the measured structure from which it began.", "Spins are parallel out to 3.18 Å, and opposed in all of the Co–Co pairs at 5.29 Å and in all at 7.00 Å. The spins form alternating (102) layers, 2.5 Å apart.", "This is the lowest state found from 14 collinear starts. The list's distances and energies, per Co, are from rougher runs with fewer k-points, on the structure relaxed from parallel spins. With the two compared states relaxed and with the full k-points, this state lies 23 meV per Co below parallel spins. The list leaves out further states, from −10.1 up."]}}